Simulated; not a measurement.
{"formula": "AgCuZrS3", "space_group": "Cmcm", "property": "effective masses", "method": {"name": "r²SCAN without spin–orbit coupling or phonons, as the bare bands' conductivity masses, averaged over each edge's carriers at 300 K", "program": "The DFT code and BoltzTraP2 26.3.1"}, "notes": ["A carrier's mass is the harmonic mean over directions.", "The distance to the next band is the least at one k-point, among the states within 0.1 eV of the edge.", "Values are capped at 50 mₑ. A heavier mass is only rough, and the interpolation's noise can make it far too light.", "Coordinates of k are in the reciprocal axes of the conventional cell.", "The remaining notes are on the crystal's structure and ground state.", "r²SCAN puts Cu's and Ag's filled d levels too high, so such a compound's gap is typically 0.6 to 1.1 eV too narrow, and can close."], "caution": "Some of these results are doubtful; see the notes after them.", "values": {"electron_mass_mₑ": 0.78, "electron_masses_by_direction_mₑ": {"along a": 0.32, "along b": 1.8, "along c": 7.2}, "electron_density_of_states_mass_mₑ": 1.8, "effective_density_of_conduction_states_at_300_K_per_cm3": 5.9e+19, "conduction_bottom_at": "Γ", "distance_to_the_next_conduction_band_eV": 0.0, "hole_mass_mₑ": 0.73, "hole_masses_by_direction_mₑ": {"along a": 0.31, "along c": 1.1, "along b": "over 50"}, "hole_density_of_states_mass_mₑ": 2.1, "effective_density_of_valence_states_at_300_K_per_cm3": 7.7e+19, "valence_top_at": "near k = (0, 0.67, 0)", "distance_to_the_next_valence_band_eV": 0.17}, "structure": {"cell": {"a": 3.667, "b": 12.4, "c": 9.84}, "sites": [["Ag", "4c", 0, 0.2382, 0.25], ["Cu", "4c", 0, 0.5346, 0.25], ["Zr", "4a", 0, 0, 0], ["S", "4c", 0, 0.9161, 0.25], ["S", "8f", 0, 0.3631, 0.5591]], "relaxed_in": "r²SCAN", "starting_structure": "a calculated one from the Open Quantum Materials Database"}, "ground_state": {"method": "r²SCAN", "program": "dft", "energy_above_hull_meV_per_atom": 31, "magnetic_order": "none"}, "notes_on_the_results": {"notes": ["Holes, whose edge lies at a point near k = (0, 0.67, 0): 0.31 mₑ along a, 1.11 along c and 71 along b, with a harmonic mean of 0.73. Their density-of-states mass, with all bands and valleys, is 2.12 mₑ. At the edge's own wavevector, the next band lies 0.37 eV lower. Among the states within 0.1 eV of the edge, that vertical distance falls to about 0.17 eV.", "HSE06 puts the conduction bottom at zone-boundary point k = (0, 1, 0), so the electrons' masses may differ from these.", "HSE06 puts the valence top at zone-boundary point k = (0, 1, 0), so the holes' masses may differ from these.", "The gap of these bands, 0.78 eV, is well under HSE06's with spin–orbit coupling, 1.40, so their edges may be other states than the real ones, or have other shapes."], "on_the_method": {"known_error": "These bands' gap is far from HSE06's, which our tests don't cover, and a light band's mass can then be off by a factor of two or more."}}, "run_times": {"this_property": ["r²SCAN single point with band energies, 6 runs (12 atoms, 120 k-points): from 8 s (bands at 66 k-points) to 15 s (bands at 320 k-points) on 16 vCPUs (AMD EPYC), summing to 70 s.", "r²SCAN single point with band energies (12 atoms, 120 k-points, bands at 1 k-point): 6 s on 4 vCPUs (AMD EPYC).", "BoltzTraP2, band interpolation and Boltzmann transport (12 atoms, 5 bands, 556 irreducible k-points): 25 s on 4 vCPUs (AMD EPYC).", "Together these used 21 vCPU-minutes."]}}